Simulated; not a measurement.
{"formula": "Na3Sn2ClF6", "space_group": "R-3c", "property": "Seebeck coefficient against doping and temperature", "of": {"carriers": "electrons"}, "method": {"name": "Boltzmann equation at a constant relaxation time, on r²SCAN's bands with spin–orbit coupling", "program": "The DFT code and BoltzTraP2 26.3.1", "known_error": "In our only tests with gaps over 1 eV in r²SCAN, on three oxides and TiCoSb, whose gaps reach 2.2 eV, it fell short of all 14 measured coefficients, typically by a third. Our checks add no k-points between the lines that a note describes, so a value can occasionally be off by several times what they show, above all where many bands cross near an edge, as in a supercell."}, "notes": ["Each mass is that of one parabolic band with as many electrons and the same conductivity or Seebeck coefficient.", "While one sign of carrier conducts, the coefficient depends on how the relaxation time changes with energy, and not on its length. The second set of values has scattering in proportion to the density of states, which in doped crystals missed measurements by more, nearly always falling short, and sometimes had the wrong sign.", "The highest power factor is sought among the dopings of 10¹⁷ to 10²¹ per cm³ that give the coefficient the carriers' own sign, and leave the Fermi level within 0.5 eV of the gap.", "Doping only moves the Fermi level in the static crystal's bands, which is crude at 10²¹ per cm³. Phonon drag and polarons are left out, and whether the crystal can be so doped or so heated isn't calculated.", "The remaining notes are on the crystal's structure and ground state.", "The gap of a halide in r²SCAN is typically 25 to 35% too narrow, by our tests."], "caution": "Some of these results are doubtful; see the notes after them.", "values": {"net_doping_per_cm3": [1e+18, 1e+19, 1e+20, 1e+21], "seebeck_coefficient_microvolt_per_K": {"300 K": [-593, -394, -197, -48], "600 K": [-659, -461, -263, -90], "900 K": [-701, -503, -306, -121]}, "seebeck_coefficient_with_scattering_by_density_of_states_microvolt_per_K": {"300 K": [-586, -388, -189, -12], "600 K": [-635, -436, -237, -48], "900 K": [-666, -468, -269, -77]}, "seebeck_coefficient_by_axis_microvolt_per_K": {"a": {"300 K": [-593, -394, -197, -47], "600 K": [-659, -460, -263, -89], "900 K": [-701, -503, -305, -121]}, "c": {"300 K": [null, null, null, -83], "600 K": [-709, -511, -316, -142], "900 K": [-774, -576, -379, -194]}}, "conductivity_over_relaxation_time_1e18_per_ohm_m_s": {"300 K": [0.041, 0.41, 4.1, 35], "600 K": [0.039, 0.39, 3.8, 33], "900 K": [0.035, 0.35, 3.5, 30]}, "conductivity_over_relaxation_time_by_axis_1e18_per_ohm_m_s": {"a": {"300 K": [0.062, 0.62, 6.1, 53], "600 K": [0.058, 0.58, 5.7, 49], "900 K": [0.052, 0.52, 5.2, 45]}, "c": {"300 K": [null, null, null, 0.34], "600 K": [0.00025, 0.0026, 0.026, 0.35], "900 K": [0.00031, 0.0031, 0.032, 0.38]}}, "fermi_level_above_the_conduction_band_bottom_eV": {"300 K": [-0.13, -0.06, 0.0, 0.17], "600 K": [-0.29, -0.17, -0.04, 0.15], "900 K": [-0.48, -0.3, -0.11, 0.13]}, "conductivity_mass_in_electron_masses": {"300 K": [0.68, 0.68, 0.69, 0.8], "600 K": [0.73, 0.73, 0.74, 0.85], "900 K": [0.81, 0.81, 0.82, 0.94]}, "seebeck_mass_in_electron_masses": {"300 K": [2.2, 2.1, 2.0, 1.6], "600 K": [1.8, 1.8, 1.8, 1.6], "900 K": [1.7, 1.7, 1.6, 1.5]}, "highest_power_factor_over_relaxation_time_1e10_W_per_m_K2_s": {"300 K": 16, "600 K": 33, "900 K": 49}, "doping_at_that_power_factor_per_cm3": {"300 K": 1e+20, "600 K": 3e+20, "900 K": 5e+20}, "seebeck_coefficient_at_that_power_factor_microvolt_per_K": {"300 K": -168, "600 K": -166, "900 K": -170}, "gap_of_these_bands_eV": 3.64}, "structure": {"cell": {"a": 5.722, "c": 42.993}, "sites": [["Na", "6b", 0, 0, 0], ["Na", "12c", 0, 0, 0.1844], ["Sn", "12c", 0, 0, 0.1081], ["Cl", "6a", 0, 0, 0.25], ["F", "36f", 0.0434, 0.418, 0.3069]], "relaxed_in": "r²SCAN", "starting_structure": "a calculated one from the Materials Cloud three-dimensional crystals database, as copied in the data set Massive Atomic Diversity"}, "ground_state": {"method": "r²SCAN", "program": "dft", "energy_above_hull_meV_per_atom": 0, "magnetic_order": "none"}, "notes_on_the_results": {"notes": ["The bands have a gap of 3.64 eV, against a gap of 3.66 eV without spin–orbit coupling.", "The sums count the calculated bands' states within 1.2 eV of the band edges, with BoltzTraP2's limit on the Fermi function's argument (fd._FD_XMAX) set to 60. For the second set, our script finds the mean squared velocity at each energy in bins of 0.005 meV, on up to eight randomly shifted k-meshes.", "BoltzTraP2 interpolated the bands from 887 k-points that symmetry leaves distinct, and misses further points near the edges by about 1 meV. The crystal's lattice planes lie up to 14.3 Å apart, so each k-point near a band edge was put on a line of 16 across the zone, at right angles to those planes. As a check, the sums were repeated with lines of half as many, and with a Fourier series that is smoother from one line to the next, each time with other random shifts. That changes the given tables of Seebeck coefficients and conductivities by 5% or less, with a coefficient's size taken as at least 86 μV/K and at most 500. Any that it changes by over 5%, or doesn't give, is null, as is an axis's coefficient wherever its conductivity is. So is any mass or power factor that rests on one, or itself changes by over 10%, or whose best doping isn't settled.", "The values without an axis are for grains of all orientations side by side. It can conduct under 5% as well along c as it does at best, so the coefficient there is of little use."]}, "run_times": {"this_property": ["r²SCAN+SOC single point with band energies, 3 runs (24 atoms, 32 k-points): from 19 s (bands at 14 k-points) to 68 s (bands at 98 k-points) on 16 vCPUs (AMD EPYC), summing to 2.5 min.", "r²SCAN+SOC single point with band energies, 4 runs (24 atoms, 32 k-points): from 2.0 min to 6.1 min (both of those: bands at 182 k-points) on 16 vCPUs (Intel Xeon), summing to 15 min.", "BoltzTraP2, band interpolation and Boltzmann transport, 3 runs (24 atoms, 8 bands): from 8 s (451 irreducible k-points) to 18 s (887 irreducible k-points) on 4 vCPUs (AMD EPYC), summing to 40 s.", "Together these used 4.8 vCPU-hours."]}}